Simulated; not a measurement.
{"property": "core-level binding energies and their shifts (XPS)", "surface": "Ir(111), with a quarter layer of O in fcc hollows (2×2)", "species": "EtCOOH (propionic acid), adsorbed whole. 1 of its O is bonded to 1 Ir of the surface. It donates 1 hydrogen bond.", "structure_from": "r²SCAN+rVV10 in our DFT code relaxed it, after a search with a learned potential. It's the lowest structure found in which the adsorbate stays whole, but the search also met a lower product of a reaction. In that functional it lies at -1.32 eV from the clean slab and the free adsorbate.", "series": ["Core levels after adsorption of the carboxylic acids, RCOOH, on Ir(111), with a quarter layer of O in fcc hollows (2×2), changing the group R", "Core levels after adsorption of ethyl compounds, EtX, on Ir(111), with a quarter layer of O in fcc hollows (2×2), changing the head group X", "Core levels after adsorption of EtCOOH on metals with adsorbed O, changing the metal, with its usual cover of O"], "slab": "The slab was cut from the bulk crystal, with 4 atomic layers. The lowest 2 are held at the bulk's places. Here its cell has 64 Ir, 6 O, 3 C and 6 H in all, on 1.02 nm², which makes 0.98 of the added species per nm².", "definition": "A binding energy is the energy that takes one electron out of that atom's core shell, with the other electrons relaxed and the nuclei held, as in the main line of an X-ray photoelectron spectrum (XPS). It counts from the Fermi level. For a shift from a gas, the clean face's work function is added. A shift is this line less the other, so that a positive one is a higher binding energy. Its initial-state part is the change in the depth of the shell's Kohn–Sham level without a hole, and its final-state part is the rest, which is negative where the hole is better screened. Satellites, multiplets and vibrations are left out.", "method": "Plane-wave PAW DFT in VASP 6.6.1, in r²SCAN, RPBE and PBEsol, all on that one structure, with a cutoff of 450 eV, real-space projectors, Gaussian smearing of 0.15 eV, a shifted 3×3 mesh, and the Coulomb kernel cut off across the vacuum. The PAW files are Ir, O, C and H. Each energy is the difference of two self-consistent total energies, with and without the hole (ΔSCF). The hole is spherical and has no spin, and the rest of the core is frozen. The runs have no spin. The electron goes to the Fermi level. Our own classical correction, for a charge and its mirror image with the calculated dipole, takes out the repulsion of the hole's periodic images. Charges are Bader's, from critic2, and count the hole's own. They're only a rough guide to a shift, since a hole makes its atom's basin swell, and the border between two atoms of one element moves easily. So a species' gain of Bader electrons overstates what the hole draws from the slab, most of all where its atom is bonded to the surface. A bond here is a distance within about 0.4 Å of the sum of two covalent radii.", "scale": "The calculation gives only differences, so each functional is made to match one measured line of each element, which no shift depends on: O 1s at 539.9 eV in H2O gas (as given by Ozaki et al., 2016); C 1s at 290.84 eV in CH4 gas (as given by Wang and Chong, 2025); Ir 4f7/2 at 60.8 eV from the Fermi level in iridium (as given by the X-Ray Data Booklet).", "known_errors": "Our lab check was on faces of metals, clean and with atoms or small molecules. r²SCAN missed 19 measured shifts of the substrate's own top atoms by 0.07 eV on average, or 20% of their mean size (RPBE by 0.06 eV and PBEsol by 0.06 eV), and by 0.1 at most, and had the right sign in 15 of the 15 of 0.2 eV or more. It missed 34 binding energies by 0.20 eV on average, or 0.05% (RPBE by 0.26 eV and PBEsol by 0.27 eV), and by 0.7 at most. In a change of those from one species or surface to another it missed by 0.29 eV, or 23% of the changes' mean size. That met our own marks. It had no case like this one, with such a species on this sort of substrate, so these values' errors may be larger. On the molecules by which we chose the PAW files, r²SCAN's shifts differed on average from those of all-electron PySCF, whose whole core relaxes, by 0.03 eV for O (2%; 8 molecules; 0.05 eV in the final-state part alone) and 0.05 eV for C (1%; 10 molecules; 0.03 eV in the final-state part alone). No all-electron calculation has tested the frozen core of Ir. In tests on Al, Cu or Ru, a line moved by 0.02 eV on average and 0.07 at most with the holes twice as far apart, at the same coverage (6 holes, in PBEsol); by 0.01 eV on average and 0.02 at most with a finer k-mesh (6 holes, in PBEsol); by 0.04 eV on average and 0.14 at most with a cutoff of 600 eV and exact projectors (6 holes, in r²SCAN). At the top of a tall species the holes' distance moved one by 0.11 eV. No thicker slab of a metal was tested. No shift of a surface species from a free molecule was checked against measurements, and such a one also has the error of the face's vacuum level. The lines are for this coverage, and include the field of the species in the other cells. In three PBEsol tests outside metals, a quarter of the coverage moved a line by 0.14 to 0.37 eV, or 14 to 27% of the species' change to the vacuum level. A line also depends on its structure: bonds 0.02 Å shorter moved one molecule's Hf 4f by 0.22 eV.", "substrate": {"about": "Its own lines are of a hole in a supercell of 64 atoms of the bulk crystal, at the slab's calculated lattice. The scales' crystals have lattices of their own, so even a pure metal's line can differ a little from the one that sets its scale.", "binding_energy_eV": {"Ir 4f7/2": {"r²SCAN": 60.81, "RPBE": 60.81, "PBEsol": 60.81}}, "clean_face's_work_function_eV": {"r²SCAN": 5.71, "RPBE": 5.47, "PBEsol": 5.73}, "work_function_with_the_species_in_r²SCAN_eV": 4.73}, "lines": [{"line": "O 1s", "atom": "O1", "which_is": "O in EtCOOH, bonded to C, and to Ir of the surface", "atoms_like_it_with_itself": 1, "bond_lengths_ang": {"C": [1.24], "surface Ir": [2.11]}, "height_over_the_clean_face's_outermost_heavy_atom_ang": 0.9, "binding_energy_eV": {"r²SCAN": 532.02, "RPBE": 531.97, "PBEsol": 532.09}, "shifts": [{"from": "free EtCOOH's O bonded to C", "eV": {"r²SCAN": -0.32, "RPBE": -0.51, "PBEsol": -0.3}, "initial-state_part_in_r²SCAN_eV": 2.5, "final-state_part_in_r²SCAN_eV": -2.82}], "in_r²SCAN": {"bader_charge_without_and_with_the_hole_e": [-1.17, -0.72], "species'_gain_of_bader_electrons_with_the_hole": 0.48, "correction_for_the_hole's_images_already_included_eV": -0.04}}, {"line": "C 1s", "atom": "C2", "which_is": "C in EtCOOH, bonded to 2 O and C", "atoms_like_it_with_itself": 1, "bond_lengths_ang": {"O": [1.24, 1.3], "C": [1.5]}, "height_over_the_clean_face's_outermost_heavy_atom_ang": 2.0, "binding_energy_eV": {"r²SCAN": 287.64, "RPBE": 287.42, "PBEsol": 287.54}, "shifts": [{"from": "free EtCOOH's C bonded to 2 O and C", "eV": {"r²SCAN": -1.62, "RPBE": -1.78, "PBEsol": -1.59}, "initial-state_part_in_r²SCAN_eV": 1.87, "final-state_part_in_r²SCAN_eV": -3.49}], "in_r²SCAN": {"bader_charge_without_and_with_the_hole_e": [1.56, 0.4], "species'_gain_of_bader_electrons_with_the_hole": 0.81, "correction_for_the_hole's_images_already_included_eV": -0.01}}, {"line": "O 1s", "atom": "O3", "which_is": "O in EtCOOH, bonded to H and C", "atoms_like_it_with_itself": 1, "bond_lengths_ang": {"H": [1.0], "C": [1.3]}, "hydrogen_bonds": ["donated to O, 1.60 Å from the H"], "height_over_the_clean_face's_outermost_heavy_atom_ang": 2.2, "binding_energy_eV": {"r²SCAN": 533.15, "RPBE": 533.12, "PBEsol": 533.11}, "shifts": [{"from": "free EtCOOH's O bonded to H and C", "eV": {"r²SCAN": -1.15, "RPBE": -1.29, "PBEsol": -1.16}, "initial-state_part_in_r²SCAN_eV": 1.3, "final-state_part_in_r²SCAN_eV": -2.45}], "in_r²SCAN": {"bader_charge_without_and_with_the_hole_e": [-1.22, -0.76], "species'_gain_of_bader_electrons_with_the_hole": 0.44, "correction_for_the_hole's_images_already_included_eV": -0.09}}, {"line": "C 1s", "atom": "C4", "which_is": "C in EtCOOH, bonded to 3 H and C", "atoms_like_it_with_itself": 1, "bond_lengths_ang": {"H": [1.09, 1.09, 1.09], "C": [1.52]}, "height_over_the_clean_face's_outermost_heavy_atom_ang": 3.0, "doubt": "With a hole in every cell the work function is under 2 eV, so the species probably draws too many electrons. In one such test, putting the holes twice as far apart cut those by 30%, and the line by 0.11 eV.", "binding_energy_eV": {"r²SCAN": 284.75, "RPBE": 284.95, "PBEsol": 284.76}, "shifts": [{"from": "free EtCOOH's C bonded to 3 H and C", "eV": {"r²SCAN": -0.48, "RPBE": -0.46, "PBEsol": -0.46}, "initial-state_part_in_r²SCAN_eV": 0.95, "final-state_part_in_r²SCAN_eV": -1.43}], "in_r²SCAN": {"bader_charge_without_and_with_the_hole_e": [-0.03, -1.1], "species'_gain_of_bader_electrons_with_the_hole": 0.25, "correction_for_the_hole's_images_already_included_eV": -0.39}}, {"line": "C 1s", "atom": "C5", "which_is": "C in EtCOOH, bonded to 2 H and 2 C", "atoms_like_it_with_itself": 1, "bond_lengths_ang": {"H": [1.09, 1.09], "C": [1.5, 1.52]}, "height_over_the_clean_face's_outermost_heavy_atom_ang": 3.2, "doubt": "With a hole in every cell the work function is under 2 eV, so the species probably draws too many electrons. In one such test, putting the holes twice as far apart cut those by 30%, and the line by 0.11 eV.", "binding_energy_eV": {"r²SCAN": 285.37, "RPBE": 285.46, "PBEsol": 285.36}, "shifts": [{"from": "free EtCOOH's C bonded to 2 H and 2 C", "eV": {"r²SCAN": -0.35, "RPBE": -0.42, "PBEsol": -0.36}, "initial-state_part_in_r²SCAN_eV": 1.18, "final-state_part_in_r²SCAN_eV": -1.53}], "in_r²SCAN": {"bader_charge_without_and_with_the_hole_e": [0.07, -1.07], "species'_gain_of_bader_electrons_with_the_hole": 0.37, "correction_for_the_hole's_images_already_included_eV": -0.34}}, {"line": "Ir 4f7/2", "atom": "Ir6", "which_is": "surface Ir bonded to 9 Ir, and to O of the species", "atoms_like_it_with_itself": 1, "bond_lengths_ang": {"Ir": "2.70 to 2.74", "species O": [2.11]}, "height_over_the_clean_face's_outermost_heavy_atom_ang": -1.2, "binding_energy_eV": {"r²SCAN": 60.54, "RPBE": 60.54, "PBEsol": 60.56}, "shifts": [{"from": "the substrate's own line", "eV": {"r²SCAN": -0.27, "RPBE": -0.27, "PBEsol": -0.25}, "initial-state_part_in_r²SCAN_eV": -0.31, "final-state_part_in_r²SCAN_eV": 0.04}], "in_r²SCAN": {"bader_charge_without_and_with_the_hole_e": [0.17, 0.0], "correction_for_the_hole's_images_already_included_eV": 0.0}}], "agreement_of_the_functionals": {"shifts_whose_sign_they_agree_on": 6, "shifts_whose_sign_they_disagree_on": 0, "their_mean_span": "0.11 eV, or 16% of the shifts' mean size"}, "clean_face's_top_atoms'_binding_energies_in_r²SCAN_eV": ["O bonded to 3 Ir, 0.0 Å deep: 530.22", "Ir bonded to O and 9 Ir, 1.2 Å deep: 60.71", "Ir bonded to 9 Ir, 1.3 Å deep: 60.08", "Ir bonded to 12 Ir, 3.4 Å deep: 60.88"], "structure": {"about": "In Å, with z along the outward normal. The atoms with lines are numbered, and the rest of the species and the slab's nearest atoms follow.", "cell_ang": [[10.844, 0.0, 0.0], [-5.422, 9.391, 0.0], [0.0, 0.0, 22.0]], "atoms": ["O1 0.00 0.00 0.00", "C2 0.51 0.28 1.09", "O3 1.63 0.93 1.27", "C4 -1.50 -0.84 2.10", "C5 -0.18 -0.13 2.35", "Ir6 0.25 0.14 -2.09", "H -1.96 -1.12 3.04", "H -2.19 -0.20 1.55", "H -1.35 -1.75 1.51", "H -0.30 0.77 2.96", "H 0.52 -0.76 2.90", "H 2.09 1.20 0.43", "O 2.93 1.69 -0.85", "Ir 1.58 0.91 -4.31", "Ir 0.23 -1.43 -4.31", "Ir -1.12 0.91 -4.32", "Ir 1.53 2.53 -2.10", "Ir 2.96 0.06 -2.10", "Ir -1.08 2.53 -2.09", "Ir 1.65 -2.20 -2.09", "Ir -1.19 -2.19 -2.10", "Ir -2.50 0.06 -2.09", "O -2.47 1.69 -0.88", "O 0.23 -2.99 -0.87"]}, "run_times": ["the ground state of a slab in VASP, in PBEsol and then RPBE and then r²SCAN (79 atoms): 3,565 s on 16 vCPUs (Intel Xeon).", "a core hole of a slab in VASP, in PBEsol and then RPBE and then r²SCAN, 6 runs (79 atoms): 1,733 to 3,427 s each on 16 vCPUs (AMD EPYC)."]}